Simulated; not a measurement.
{"formula": "V2Pd8Ga", "space_group": "C2/m", "property": "Bader charges", "method": {"name": "r²SCAN, with Bader's analysis of the density", "program": "our DFT code", "known_error": "In our tests on over 100 crystals, our DFT code's and VASP's mean charges of an element differed by 0.01 e in the median, and by about 0.3 e at most, in perchlorates, where our DFT code's match a calculation with all the electrons."}, "notes": ["Sites are numbered by element in the order of the structure's list, and are given only where an element's atoms differ by 0.05 e or more.", "A Bader charge is not an oxidation state: in a salt it's usually smaller, and in an alloy it also counts how the atoms share the space.", "Our own script averages the atoms' charges, and gives any maximum of the density on a bond between two like atoms of a non-metal or metalloid to those atoms.", "Electrons between the atoms, as in an electride, count as an atom's unless the density has a maximum there.", "The remaining notes are on the crystal's structure and ground state.", "A non-collinear magnetic order, of which none was calculated, may be lower.", "r²SCAN can give a metal moments that are too large, or that the real one lacks, and can choose the wrong order."], "structure": {"cell": {"a": 13.93, "b": 3.928, "c": 6.064, "beta": 103.69}, "sites": [["V", "4i", 0.2764, 0, 0.354], ["Pd", "4i", 0.0965, 0, 0.4608], ["Pd", "4i", 0.1786, 0, 0.9191], ["Pd", "4i", 0.3527, 0, 0.7966], ["Pd", "4i", 0.4571, 0, 0.2599], ["Ga", "2a", 0, 0, 0]], "relaxed_in": "r²SCAN", "starting_structure": "a calculated one from the Alexandria database"}, "values": {"mean_charges_e": {"V": 1.2, "Pd": -0.38, "Ga": 0.63}, "charges_of_unlike_sites_e": {"Pd1": -0.42, "Pd2": -0.38, "Pd3": -0.43, "Pd4": -0.29}, "mean_basin_volumes_Å3": {"V": 10.2, "Pd": 16.1, "Ga": 12.2}}, "ground_state": {"method": "r²SCAN", "program": "our DFT code", "energy_above_hull_meV_per_atom": 50, "magnetic_order": "antiferromagnetic"}, "run_times": {"this_property": ["Our DFT code, r²SCAN single point with Bader charges (22 atoms, 320 k-points, spin-polarised): 5.1 min on 16 vCPUs (Intel Xeon)."]}}